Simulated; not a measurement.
{"formula": "KHF2", "space_group": "I4/mcm", "property": "relaxed structure and ground state", "method": {"name": "r²SCAN+D4", "program": "dft", "in_general": "The crystal is relaxed with density functional theory in a plane-wave PAW code, using r²SCAN+D4, with spin. That is r²SCAN, a meta-GGA functional, with the D4 correction for dispersion forces. DFT starts from a learned potential's guess (PET-MAD or PET-OMat) where that lies near the starting structure, and from the starting structure too where the guess goes far. A few collinear magnetic orders are tried wherever a moment survives, and the relaxation keeps the starting symmetry unless such an order lowers it. All this is at 0 K, for perfectly ordered crystals, without zero-point energy, spin–orbit coupling or a Hubbard U. D4 adds an attraction between pairs of atoms, whose strength goes by their elements, their numbers of neighbours and their estimated charges, and a term for triples. For many elements the pairs' strength can change abruptly with the number of neighbours, which put steps of up to 40 meV per atom in the energies of their measured crystals as we scaled the cells. Such steps turned up with Be, Na, Mg, K, Ca, Cr, Mn, Fe, Co, Ni, Rb, Sr, Tc, Ru, Pd, In, Sn, Cs, Ba, Eu, Re, Os, Tl and Pb, though seldom with some of them. Smaller ones, of up to about 7 meV per atom, also turned up with some of the other elements, most often Mo and W."}, "notes": ["The dispersion term of r²SCAN+D4 can change abruptly with an atom's number of neighbours. As we scaled measured crystals' cells, this put steps of up to 12 meV per atom in the energies of some with K. We didn't check this crystal or its elements' references for such a step. One could make its cell and energy wrong."], "structure": {"cell": {"a": 5.598, "c": 6.704}, "sites": [["K", "4a", 0, 0, 0.25], ["H", "4d", 0, 0.5, 0], ["F", "8h", 0.1438, 0.6438, 0]], "relaxed_in": "r²SCAN+D4", "starting_structure": "a measured one from the Crystallography Open Database", "before_relaxation": {"space_group": "I4/mcm", "cell": {"a": 5.67, "c": 6.81}, "sites": [["K", "4a", 0, 0, 0.25], ["H", "4d", 0, 0.5, 0], ["F", "8h", 0.1408, 0.6408, 0]]}}, "values": {"volume_Å3_per_atom": 13.13, "density_g_per_cm3": 2.47, "formation_energy_eV_per_atom": -2.447, "band_gap_eV": 8.04, "least_direct_gap_eV": 8.1, "magnetic_order": "none"}, "measured": ["Measured at an unlisted temperature: a = 5.670 Å and c = 6.810 Å (Peterson and Levy, The Journal of Chemical Physics, 1952; COD 1009029). The relaxed volume is 4.0% smaller. In the measured cell, the relaxed fractional coordinates put every atom within 0.03 Å of its measured place."], "notes_on_the_results": {"notes": ["Relaxed KHF₂: space group I4/mcm, 8 atoms in the primitive cell, 13.13 Å³ per atom, 2.47 g/cm³", "Neighbours: K has 8 F at 2.73 Å [KF₈ square antiprism]. H has 2 F at 1.14 Å (180° apart). F has 1 H at 1.14 Å and 4 K at 2.73 Å. The shortest K–K distance is 3.35 Å.", "Formation energy: −2.447 eV per atom, from bcc K (space group Im-3m), H₂ molecules and F₂ molecules.", "Magnetism: no moments survive from a start with parallel spins.", "Band gap (r²SCAN+D4): 8.04 eV, indirect, from the zone-boundary point k = (0, 0, 1) to Γ. The least direct gap is 8.10 eV, at Γ. Here k is in the reciprocal axes of the conventional cell."]}, "run_times": {"this_calculation": ["r²SCAN+D4 single point, 2 runs (8 atoms): 2 s (7×7×7 k-mesh) and 7 s (5×5×5 k-mesh, spin-polarised) on 4 vCPUs (AMD EPYC).", "r²SCAN+D4 relaxation (8 atoms, 5×5×5 k-mesh, 4 steps): 5 s on 4 vCPUs (AMD EPYC).", "r²SCAN+D4 single point with band energies, 2 runs (8 atoms, 5×5×5 k-mesh): 1 s (bands at 6 k-points) and 3 s (bands at 60 k-points) on 4 vCPUs (AMD EPYC).", "Together these used 72 vCPU-seconds."]}}